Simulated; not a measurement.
{"formula": "K2Al2As2O7", "space_group": "P-3m1", "property": "spin–orbit splittings at the band edges", "method": {"name": "r²SCAN with spin–orbit coupling", "program": "dft", "known_error": "In our tests on 11 semiconductors with no atom heavier than tellurium, r²SCAN's split-off energies were typically 5% under the measured ones (in Carrier and Wei, arXiv:cond-mat/0403409), while its gaps are usually too narrow, and its spin splittings have had only one test against measurement (Sakano et al., arXiv:1205.3005)."}, "notes": ["The bands, and so the gap, were made self-consistent with spin–orbit coupling, with no atom moved.", "The crystal has an inversion, which with time reversal keeps every level twofold, so no band's spins are split.", "Coordinates of k are in the reciprocal axes of the conventional cell.", "The remaining notes are on the crystal's structure and ground state.", "The gap in r²SCAN is typically 20 to 30% too narrow, by our tests."], "caution": "The crystal's structure or ground state is in some doubt; see the notes after the results.", "structure": {"cell": {"a": 5.469, "c": 8.164}, "sites": [["K", "2d", "1/3", "2/3", 0.4058], ["Al", "2c", 0, 0, 0.2073], ["As", "2d", "1/3", "2/3", 0.8231], ["O", "1a", 0, 0, 0], ["O", "6i", 0.1732, 0.8268, 0.7092]], "relaxed_in": "r²SCAN", "starting_structure": "a calculated one, made by putting other elements into a structure from the Materials Project or the Crystallography Open Database and relaxing it with the learned potential PET-OMat"}, "values": {"r²SCAN_gap_without_the_coupling_eV": 4.81, "r²SCAN_gap_with_the_coupling_eV": 4.81, "valence_top_at": "near k = (0.21, 0.21, 0)", "conduction_bottom_at": "K", "valence_spin_splitting_meV": 0, "valence_spin_splitting_coefficient_α_eV_Å": 0, "conduction_spin_splitting_meV": 0, "conduction_spin_splitting_coefficient_α_eV_Å": 0}, "ground_state": {"method": "r²SCAN", "program": "dft", "energy_above_hull_meV_per_atom": 0, "magnetic_order": "none"}, "notes_on_the_results": {"notes": ["Without the coupling, neither edge is a threefold level that lies clear of the other bands, so no split-off energy is given.", "The remaining notes are on the crystal's structure and ground state.", "Learned potentials relaxed some other structures of this formula and put them higher, and DFT didn't calculate them, so one may still be lower."]}, "run_times": {"this_property": ["r²SCAN+SOC single point with band energies (13 atoms, 75 k-points, with a search for the band edges over many further k-points): 8 s on 16 vCPUs (AMD EPYC)."]}}